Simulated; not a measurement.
{"formula": "Sc6WSb2", "space_group": "P-62m", "property": "plasma frequency and Fermi velocity", "method": {"name": "r²SCAN", "program": "The DFT code and BoltzTraP2 26.3.1", "known_error": "In our tests on 28 metals, its plasma frequencies missed the measured ones by 13% in the median and were mostly too high, most of all in the magnets Fe and FeSn, at 1.7 and 2.6 times the measured."}, "notes": ["BoltzTraP2 interpolated the bands from 228 irreducible k-points. The sums over the Fermi surface are at 300 K, without spin–orbit coupling. The plasma frequency is Drude's, unscreened. All electrons are taken to have one mean free path λ, which isn't calculated. Correlations that make electrons heavier are left out."], "values": {"plasma_frequency_eV": 1.06, "rms_fermi_velocity_1e5_m_per_s": 1.71, "resistivity_times_mean_free_path_1e-16_ohm_m2": 80.7, "lowest_plasma_frequency_eV": 0.83, "highest_plasma_frequency_eV": 1.16, "resistivity_times_mean_free_path_along_best_axis_1e-16_ohm_m2": 67.5, "resistivity_times_mean_free_path_along_worst_axis_1e-16_ohm_m2": 133}, "structure": {"cell": {"a": 7.604, "c": 4.123}, "sites": [["Sc", "3f", 0.3949, 0, 0], ["Sc", "3g", 0.7623, 0, 0.5], ["W", "1a", 0, 0, 0], ["Sb", "2d", "1/3", "2/3", 0.5]], "relaxed_in": "r²SCAN", "starting_structure": "a calculated one from the Alexandria database"}, "ground_state": {"method": "r²SCAN", "program": "dft", "energy_above_hull_meV_per_atom": 33, "magnetic_order": "none"}, "notes_on_the_results": {"notes": ["The plasma frequency is 1.16 eV in the ab plane and 0.83 along c, with a root mean square of 1.06. On their own k-mesh, these sums have 0.34 states per eV and atom at the Fermi level.", "The resistivity times λ is 67.5 × 10⁻¹⁶ Ω m² in the ab plane and 133 along c, with a harmonic mean of 80.7."]}, "run_times": {"this_property": ["r²SCAN single point with band energies (9 atoms, 250 k-points, bands at 42 k-points): 21 s on 4 vCPUs (AMD EPYC).", "r²SCAN single point with band energies, 4 runs (9 atoms, 250 k-points): from 10 s (bands at 108 k-points) to 22 s (bands at 320 k-points) on 16 vCPUs, summing to 66 s.", "BoltzTraP2, band interpolation and Boltzmann transport, 3 runs (9 atoms, 5 bands): from 3 s (42 irreducible k-points) to 4 s (228 irreducible k-points) on 4 vCPUs (AMD EPYC), summing to 11 s.", "Together these used 20 vCPU-minutes."]}}